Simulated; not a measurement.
{"formula": "Pb4SnS5", "space_group": "I4/mmm", "property": "band gap", "method": {"name": "HSE06, without phonons or spin–orbit coupling, but for the values that name the coupling", "program": "dft", "known_error": "In our tests on 27 semiconductors to which it gave under 1 eV, HSE06 missed the measured gap by 0.2 eV on average."}, "notes": ["The change that spin–orbit coupling makes to the gap is from HSE06 made self-consistent with it.", "In our tests on 16 gaps under 4 eV, HSE06 with the coupling was 0.2 eV narrower than measured on average, and it can be 1 eV narrower in an ionic crystal.", "Coordinates of k are in the reciprocal axes of the conventional cell.", "The remaining notes are on the crystal's structure and ground state.", "The ground state's two gaps alone don't show whether spin–orbit coupling has inverted the bands."], "caution": "Some of these results are doubtful; see the notes after them.", "structure": {"cell": {"a": 4.181, "c": 29.56}, "sites": [["Pb", "4e", 0, 0, 0.1997], ["Pb", "4e", 0, 0, 0.4008], ["Sn", "2a", 0, 0, 0], ["S", "2b", 0, 0, 0.5], ["S", "4e", 0, 0, 0.0977], ["S", "4e", 0, 0, 0.2995]], "relaxed_in": "r²SCAN+rVV10", "starting_structure": "a calculated one from the Materials Project"}, "values": {"band_gap_eV": 0.38, "gap_type": "direct", "valence_top_at": "zone-boundary point k = (0.5, 0, 0.5)", "conduction_bottom_at": "zone-boundary point k = (0.5, 0, 0.5)", "least_direct_gap_eV": 0.38, "band_gap_with_spin_orbit_eV": 0.0}, "measured": ["Measured on Pb0.8Sn0.2S (alloy, Pnma): band gap 1.22 eV (295 K, diffuse reflectance)."], "ground_state": {"method": "r²SCAN+rVV10", "program": "dft", "energy_above_hull_meV_per_atom": 22, "band_gap_eV": 0.17, "band_gap_with_spin_orbit_eV": 0.17, "magnetic_order": "none"}, "notes_on_the_results": {"notes": ["With the coupling, any gap is under 0.05 eV."]}, "run_times": {"this_property": ["HSE06 single point with band energies, 6 runs (10 atoms): from 13 s (49 k-points, bands at 1 k-point) to 29 s (81 k-points, bands at 6 k-points) on 16 vCPUs, summing to 1.9 min.", "HSE06+SOC single point with band energies (10 atoms, 49 k-points, bands at 2 k-points): 61 s on 32 vCPUs (AMD EPYC).", "Together these used 63 vCPU-minutes."]}}